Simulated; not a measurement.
{"formula": "AgO", "space_group": "P4_2/mmc", "property": "Bader charges", "method": {"name": "r²SCAN, with Bader's analysis of the density", "program": "our DFT code", "known_error": "In our tests on over 100 crystals, our DFT code's and VASP's mean charges of an element differed by 0.01 e in the median, and by about 0.3 e at most, in perchlorates, where our DFT code's match a calculation with all the electrons."}, "notes": ["A Bader charge is not an oxidation state: in a salt it's usually smaller, and in an alloy it also counts how the atoms share the space.", "Our own script averages the atoms' charges, and gives any maximum of the density on a bond between two like atoms of a non-metal or metalloid to those atoms.", "Electrons between the atoms, as in an electride, count as an atom's unless the density has a maximum there."], "caution": "The crystal's structure or ground state is in some doubt; see the notes after the results.", "values": {"mean_charges_e": {"Ag": 0.9, "O": -0.9}, "mean_basin_volumes_Å3": {"Ag": 17.2, "O": 11.8}}, "structure": {"cell": {"a": 3.237, "c": 5.543}, "sites": [["Ag", "2c", 0, 0.5, 0], ["O", "2e", 0, 0, 0.25]], "relaxed_in": "r²SCAN", "starting_structure": "a calculated one from the Materials Project"}, "ground_state": {"method": "r²SCAN", "program": "our DFT code", "energy_above_hull_meV_per_atom": 0, "magnetic_order": "none"}, "notes_on_the_results": {"notes": ["The remaining notes are on the crystal's structure and ground state.", "The crystal's relaxation began in space group C2/c with 4 atoms in the primitive cell, and ended within 0.03 Å of the higher symmetry of space group P4_2/mmc.", "By the formula's charges, there are holes on its Ag or its anions, which r²SCAN may spread too far. So the real crystal may have moments or a gap, as most other salts with such holes do in our calculations."]}, "run_times": {"this_property": ["Our DFT code, r²SCAN single point with Bader charges (4 atoms, 3,600 k-points): 14 s on 4 vCPUs (AMD EPYC)."]}}